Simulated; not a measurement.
{"formula": "In2BiSe", "space_group": "I4_1/amd", "property": "band gap", "method": {"name": "HSE06, without phonons or spin–orbit coupling, but for the values that name the coupling", "program": "dft", "known_error": "In our tests HSE06 closed several narrow gaps, of up to 0.3 eV, and an optical one of 0.75 eV. A zero can also be false where the real crystal has a lower symmetry."}, "notes": ["The calculation keeps the crystal's symmetry, so it could miss a gap that needs orbitals or charges to order, or atoms to pair."], "structure": {"origin_choice": 2, "cell": {"a": 6.048, "c": 11.969}, "sites": [["In", "8e", 0, 0.25, 0.1369], ["Bi", "4a", 0, 0.75, 0.125], ["Se", "4b", 0, 0.25, 0.375]], "relaxed_in": "r²SCAN+rVV10", "starting_structure": "a calculated one from the Alexandria database"}, "values": {"band_gap_eV": 0.0, "band_gap_with_spin_orbit_eV": 0.0}, "ground_state": {"method": "r²SCAN+rVV10", "program": "dft", "energy_above_hull_meV_per_atom": 44, "band_gap_eV": 0.0, "band_gap_with_spin_orbit_eV": 0.0, "magnetic_order": "none"}, "notes_on_the_results": {"notes": ["When HSE06 is made self-consistent with spin–orbit coupling, there is still no gap."]}, "run_times": {"this_property": ["HSE06 single point with band energies (8 atoms, 75 k-points, bands at 7 k-points): 59 s on 16 vCPUs (AMD EPYC).", "r²SCAN+SOC single point with band energies (8 atoms, 147 k-points, with a search for the band edges over many further k-points): 16 s on 16 vCPUs (AMD EPYC).", "HSE06+SOC single point with band energies (8 atoms, 75 k-points, bands at 2 k-points): 3.2 min on 32 vCPUs (AMD EPYC).", "r²SCAN single point, 2 runs (8 atoms): 8 s (75 k-points) and 17 s (432 k-points) on 4 vCPUs (AMD EPYC).", "r²SCAN single point with band energies (8 atoms, 200 k-points, bands at 112 k-points): 10 s on 16 vCPUs (AMD EPYC).", "Together these used 2.1 vCPU-hours."]}}